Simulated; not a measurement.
{"formula": "LaCu2Ga2", "space_group": "I4/mmm", "property": "relaxed structure and formation energy", "method": {"name": "r²SCAN", "program": "dft", "known_error": "On alloys and other crystals with few anions or none in our tests, it missed measured formation enthalpies by 0.05 eV per atom and volumes by 1.5% on average. Its competing phases and elements may have used any of our builds. Put on one zero, their energies agreed within 0.13 meV per atom in nine of ten, but about one magnetic run in fifty ended in another state."}, "notes": ["A learned potential took the relaxation's first steps, and DFT finished it. No distortion of lower symmetry was looked for, except any that an order of spins or orbitals brings, so the crystal may be unstable against one.", "The hull is built from a list of measured and predicted phases of these elements, in the same method. Most of those were relaxed by a learned potential and then loosely by DFT, which in a few left the potential's cell as it was.", "In our tests the cohesive energies of 22 transition metals missed by 0.4 eV per atom on average, and a compound carries its elements' errors in proportion.", "The states at the Fermi level are averaged over about 0.1 eV.", "The formation energy is relative to double hcp La, fcc Cu and α-Ga."], "structure": {"cell": {"a": 4.199, "c": 10.411}, "sites": [["La", "2a", 0, 0, 0], ["Cu", "4e", 0, 0, 0.3801], ["Ga", "4d", 0, 0.5, 0.25]], "relaxed_in": "r²SCAN", "before_relaxation": {"source": "a calculated one from the Alexandria database", "space_group": "I4/mmm", "cell": {"a": 4.204, "c": 10.642}, "sites": [["La", "2a", 0, 0, 0], ["Cu", "4e", 0, 0, 0.3824], ["Ga", "4d", 0, 0.5, 0.25]]}}, "values": {"formation_energy_eV_per_atom": -0.443, "energy_above_hull_meV_per_atom": 49, "cohesive_energy_eV_per_atom": 3.92, "band_gap_eV": 0.0, "states_at_fermi_level_per_eV_per_atom": 0.55, "unenhanced_sommerfeld_coefficient_mJ_per_K2_per_mol_of_atoms": 1.3, "density_g_per_cm3": 7.33, "volume_Å3_per_atom": 18.36, "magnetic_order": "none", "dimensions_of_bonding": 3, "is_polar": false, "nearest_neighbours_Å": {"Cu–Cu": 2.5, "Cu–Ga": 2.5, "La–Cu": 3.22}, "neighbours": {"La": "8 Cu at 3.22 Å and 8 Ga at 3.34 Å", "Cu": "1 Cu at 2.50 Å, 4 Ga at 2.50 Å and 4 La at 3.22 Å", "Ga": "4 Cu at 2.50 Å, 4 Ga at 2.97 Å and 4 La at 3.34 Å [distorted cuboctahedron]"}, "lowest_mixture_of_other_formulas": [{"formula": "LaGa2", "space_group": "P6/mmm", "share_of_atoms": 0.6, "formation_energy_eV_per_atom": -0.819, "structure_is_from": "the Materials Project"}, {"formula": "Cu", "share_of_atoms": 0.4}], "energy_above_that_mixture_meV_per_atom": 49}, "notes_on_the_results": {"notes": ["Another structure of this formula, one from Alexandria in space group P4/nmm, lies 35 meV per atom below the crystal. That structure has a formation energy of −0.478 eV per atom and 18.3 Å³ per atom, and is listed with 10 atoms in its primitive cell. On its own mesh of k-points, that structure's gap is zero in r²SCAN.", "No lower state came from starting with parallel or opposed spins."]}, "run_times": {"relaxation_and_ground_state": ["The learned potential PET-MAD, first guess at the structure, which DFT may not use (5 atoms): 11 s on 4 vCPUs (Intel Xeon).", "r²SCAN single point, 10 runs: from 5 s (5 atoms, 392 k-points, light settings) to 20 s (10 atoms, 200 k-points, spin-polarised, light settings) on 4 vCPUs (AMD EPYC), summing to 93 s.", "r²SCAN single point (10 atoms, 288 k-points, spin-polarised, light settings): 13 s on 16 vCPUs (AMD EPYC).", "r²SCAN relaxation (5 atoms, 400 k-points, 6 steps): 11 s on 4 vCPUs (AMD EPYC).", "r²SCAN single point with band energies (5 atoms, 512 k-points, bands at 210 k-points): 14 s on 4 vCPUs (AMD EPYC).", "Together these used 12 vCPU-minutes."]}}